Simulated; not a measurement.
{"material": "amorphous Hf₅₇Ta₂₉Zr₁₄ oxide", "nominal_atomic_percent": {"Hf": 18.12, "O": 68.2, "Ta": 9.22, "Zr": 4.45}, "how_its_cells_were_made": "The learned potential PET-MAD-S 1.6 cooled 6 melts of about 100 atoms (starting temperature 4300 to 4500 K) at 95 to 98 K/ps, with its pressure corrected to DFT's, to 45% of their starting temperature, and then to 300 K in a few ps. VASP, in r²SCAN+rVV10 without spin, then relaxed each glass's atoms and volume at 0 K. Springs kept the hot anions from pairing. So fast a quench leaves more disorder than a real glass has, and the composition may really crystallise or unmix.", "cell": "Number 6 of 6. One cell's values scatter about the glass's.", "atoms_in_the_cell": {"Hf": 18, "O": 69, "Ta": 10, "Zr": 4}, "structure": {"method": "A learned potential's quench, last relaxed in r²SCAN+rVV10 by our DFT code.", "cubic_cell_side_angstrom": 11.323, "positions_angstrom": {"Hf": [[1.48, 2.8, 1.88], [1.22, 9.86, 7.74], [6.1, 1.17, 9.17], [10.37, 5.6, 0.11], [7.01, 9.82, 4.92], [2.92, 9.62, 4.85], [7.24, 7.06, 6.58], [9.42, 8.8, 0.19], [5.13, 3.35, 2.94], [4.72, 3.1, 11.18], [1.71, 4.01, 10.2], [1.18, 6.08, 7.7], [4.64, 0.81, 5.97], [8.98, 10.67, 2.67], [8.78, 9.83, 7.9], [0.8, 10.95, 2.46], [1.4, 7.9, 10.27], [6.35, 0.02, 1.28]], "O": [[4.99, 11.2, 7.89], [8.5, 4.4, 0.71], [3.26, 3.42, 2.41], [11.13, 7.59, 0.11], [1.26, 0.83, 0.9], [4.15, 1.62, 9.76], [10.66, 10.27, 7.3], [9.31, 1.8, 4.99], [6.4, 2.83, 10.19], [7.97, 0.43, 8.19], [2.86, 6.89, 8.94], [1.37, 9.89, 9.84], [0.57, 2.35, 6.16], [4.42, 4.78, 7.53], [6.37, 11.21, 10.63], [8.66, 6.9, 0.1], [8.68, 10.74, 5.91], [6.96, 5.11, 6.04], [8.76, 9.14, 3.89], [1.13, 2.24, 9.4], [10.16, 2.78, 2.57], [3.76, 7.75, 4.46], [3.12, 9.16, 7.16], [10.57, 10.08, 1.39], [10.75, 5.34, 7.26], [6.62, 0.54, 5.52], [3.0, 0.25, 5.1], [4.59, 4.91, 4.35], [1.09, 9.37, 5.67], [5.34, 1.83, 1.48], [7.98, 9.79, 1.12], [0.88, 1.5, 3.4], [2.89, 7.99, 0.28], [7.03, 10.97, 3.25], [3.59, 10.67, 11.11], [5.08, 2.39, 4.69], [9.05, 8.19, 6.62], [2.21, 9.79, 3.01], [10.24, 4.45, 4.78], [10.88, 7.33, 4.62], [8.83, 2.93, 7.34], [2.03, 0.41, 8.05], [6.11, 5.74, 9.84], [3.58, 2.39, 6.86], [6.32, 2.28, 7.17], [9.27, 9.38, 9.72], [8.22, 1.15, 1.47], [4.96, 9.96, 5.58], [2.05, 5.95, 5.88], [7.25, 3.4, 3.21], [5.33, 7.25, 7.51], [0.53, 4.13, 0.59], [4.87, 8.87, 9.55], [1.85, 4.17, 8.09], [6.68, 7.86, 4.92], [5.61, 4.52, 1.2], [1.74, 6.31, 3.08], [9.86, 4.41, 9.81], [5.08, 9.88, 1.7], [0.75, 5.83, 9.91], [5.74, 7.54, 0.56], [8.17, 6.06, 8.2], [2.66, 2.64, 0.1], [10.68, 10.78, 3.88], [0.95, 3.97, 3.59], [3.68, 4.67, 10.21], [10.31, 5.84, 2.16], [0.67, 7.95, 8.25], [6.87, 9.23, 7.29]], "Ta": [[8.08, 1.32, 6.45], [4.53, 6.0, 8.87], [11.24, 5.76, 3.7], [4.46, 8.97, 0.18], [10.95, 2.69, 4.49], [9.26, 4.61, 8.09], [4.93, 9.28, 7.71], [8.46, 2.97, 1.92], [3.08, 6.11, 4.35], [1.85, 2.27, 7.52]], "Zr": [[5.5, 3.88, 6.13], [10.35, 9.22, 5.29], [6.82, 5.94, 0.32], [2.34, 0.62, 10.4]]}}, "density": {"method": "The volume that VASP's r²SCAN+rVV10 gave after the learned potential's quench.", "known_error": "It was 4% from the measured density (root mean square) in 45 oxide glasses and dense films.", "g_per_cm3": 7.42}, "thermal_conductivity": {"method": "Calculated by the harmonic theory of Allen and Feldman, in r²SCAN+rVV10 without spin, by our plane-wave PAW DFT code. That relaxed the cell's atoms again at its volume, to 0.003 eV/Å, and found its force constants by perturbation theory, at 500 eV and Γ. They were interpolated to 4×4×4 wavevectors, with the long-ranged forces of the Born charges. A mode's diffusivity sums its couplings to the others by the heat flux, and we gave that sum's delta function a Gaussian's standard deviation of 1.1 meV, which is four spacings of the lower half of the modes. The modes have Bose–Einstein statistics, and the structure is frozen at every temperature. Anharmonicity, the long free paths of sound waves, any electrons' heat and a film's interfaces are left out.", "known_error": "It usually reads low, and it failed its check on films. For about 55 bulk oxide glasses at room temperature, it gave a median 0.8 of the measured value, and 0.65 to 1.1 for eight in ten. About a quarter of those were measured as diffusivities, which we multiplied by our own heat capacities. For 19 oxide and nitride films the median was 0.8 too, but that range was 0.5 to 1.6, and it predicted the changes between one laboratory's films no better than assuming none. In–Zn and In–Ga–Zn oxides read 0.45 to 0.75, and no oxide of Hf or Zr could be checked. Other temperatures are nearly unchecked, and the cold values can be much lower still, as Si₃N₄'s was at 100 K.", "at_300_k_w_per_m_k": 0.651, "along_x_y_and_z_at_300_k_w_per_m_k": [0.647, 0.693, 0.614], "by_temperature_w_per_m_k": {"100 K": 0.336, "150 K": 0.45, "200 K": 0.537, "250 K": 0.602, "300 K": 0.651, "400 K": 0.716, "500 K": 0.754, "600 K": 0.777}}, "dielectric_response": {"method": "Perturbation theory in r²SCAN+rVV10 by our DFT code, on a shifted 2×2×2 mesh, with the ions' part from the harmonic modes at Γ. One soft mode can dominate that part in a cell.", "known_error": "These weren't themselves checked against measurements. In 356 oxide cells both constants were a median 2% above those of a method in VASP, whose static constant erred by about 25% against measured oxides. That one was 1.6 to 1.8 times too high for five of nine films with much La or Zr, and only 0.4 to 0.6 of the four highest measured constants, those of Nb₂O₅, SrTa₂O₆, LaLuO₃ and a bismuth borate.", "electronic_dielectric_constant": 3.93, "static_dielectric_constant": 14.5, "mean_born_charges_e": {"Hf": 4.94, "O": -2.39, "Ta": 5.51, "Zr": 5.24}}, "run_times": ["r²SCAN+rVV10 relaxation, perturbation theory with a field and Allen–Feldman sums in our DFT code (101 atoms): 573 s on 16 vCPUs (AMD EPYC)."]}